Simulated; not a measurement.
{"formula": "CaBr2·2H2O", "space_group": "C2/m", "property": "effective masses", "method": {"name": "r²SCAN+rVV10 without spin–orbit coupling or phonons, as the bare bands' conductivity masses, averaged over each edge's carriers at 300 K", "program": "The DFT code and BoltzTraP2 26.3.1", "known_error": "In our tests against HSE06 with spin–orbit coupling, r²SCAN's mean masses were 8% off for the electrons of 12 semiconductors and 13% off for the holes of nine, which were mostly too light."}, "notes": ["A carrier's mass is the harmonic mean over directions.", "The distance to the next band is the least at one k-point, among the states within 0.1 eV of the edge.", "Values are capped at 50 mₑ. A heavier mass is only rough, and the interpolation's noise can make it far too light.", "Coordinates of k are in the reciprocal axes of the conventional cell.", "The remaining notes are on the crystal's structure and ground state.", "The gap in r²SCAN+rVV10 is typically 20 to 30% too narrow, by our tests."], "values": {"electron_mass_mₑ": 0.4, "electron_masses_by_direction_mₑ": {"at 19° from [101]": 0.37, "along b": 0.38, "at 16° from [10−1]": 0.46}, "electron_density_of_states_mass_mₑ": 0.4, "effective_density_of_conduction_states_at_300_K_per_cm3": 6.2e+18, "conduction_bottom_at": "Γ", "distance_to_the_next_conduction_band_eV": 0.5, "hole_mass_mₑ": 1.4, "hole_masses_by_direction_mₑ": {"at 13° from a": 0.55, "at 13° from the normal to the ab plane": 2.8, "along b": "over 50"}, "hole_density_of_states_mass_mₑ": 4.8, "effective_density_of_valence_states_at_300_K_per_cm3": 2.7e+20, "valence_top_at": "zone-boundary point k = (0, 1, 0)", "distance_to_the_next_valence_band_eV": 0.21}, "structure": {"cell": {"a": 7.867, "b": 9.093, "c": 4.161, "beta": 97.57}, "sites": [["Ca", "2a", 0, 0, 0], ["O", "4g", 0, 0.2535, 0], ["H", "8j", 0.0718, 0.3181, 0.1469], ["Br", "4i", 0.2573, 0, 0.5556]], "relaxed_in": "r²SCAN+rVV10", "starting_structure": "a calculated one, made by putting other elements into a structure from the Materials Project or the Crystallography Open Database and relaxing it with the learned potential PET-OMat"}, "ground_state": {"method": "r²SCAN+rVV10", "program": "dft", "energy_above_hull_meV_per_atom": 11, "magnetic_order": "none"}, "notes_on_the_results": {"notes": ["The valence band comes within 0.02 eV of its top at Γ too.", "Holes, whose edge lies at the zone-boundary point k = (0, 1, 0): 0.55 mₑ at 13° from a, 2.79 at 13° from the normal to the ab plane and 1100 along b, with a harmonic mean of 1.38. Their band comes within 0.02 eV of that edge at Γ, where the gap counts as direct. Their density-of-states mass, with all bands and valleys, is 4.83 mₑ. At the edge's own wavevector, the next band lies 0.39 eV lower. Among the states within 0.1 eV of the edge, that vertical distance falls to about 0.21 eV."]}, "run_times": {"this_property": ["r²SCAN+rVV10 single point with band energies, 5 runs (9 atoms, 75 k-points): from 5 s (bands at 255 k-points) to 9 s (bands at 293 k-points) on 16 vCPUs (AMD EPYC), summing to 32 s.", "r²SCAN+rVV10 single point with band energies (9 atoms, 75 k-points, bands at 1 k-point): 3 s on 4 vCPUs (AMD EPYC).", "BoltzTraP2, band interpolation and Boltzmann transport (9 atoms, 5 bands, 621 irreducible k-points): 8 s on 4 vCPUs (Intel Xeon).", "Together these used 9.3 vCPU-minutes."]}}